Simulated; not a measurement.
{"material": "amorphous Al₅₇B₂₂Ge₁₆Ti₅ oxide", "family": "silicate glasses and oxynitrides", "design": {"base": "Al", "second": "Ti", "second_percent": 5, "third": "Ge", "third_percent": 16, "fourth": "B", "fourth_percent": 22, "nitrogen": 0}, "nominal_atomic_percent": {"Al": 21.88, "B": 8.45, "Ge": 6.14, "O": 61.61, "Ti": 1.92}, "method": "One cell of this glass, which learned potentials quenched from the melt and DFT then relaxed. One cell's values scatter about the glass's. Springs kept the hot anions from pairing. So fast a quench leaves more disorder than a real glass has, and the composition may really crystallise or unmix. VASP then calculated the cells in r²SCAN+rVV10 at one k-point, without spin. A cell counts as relaxed if no force is over 0.15 eV/Å. A learned potential proposes how the ions follow a strain or a field, and directions in which it slides are pinned. That can leave one cell's modulus a fifth too high. The moduli are Voigt's averages, an upper bound. Neighbours are counted within 1.32 times the cation's usual distance to its three nearest anions, and their means are over the cations. The mean bond length averages each kind of bond's median. The formation energy is from the elements' crystals and molecules, whose runs had their own cutoff and k-meshes, with no correction. The electrons' responses are plain r²SCAN's. The spectrum is of independent electrons on a finer mesh, with the empty bands raised by HSE06's shift. Tauc's line is fitted where α is 30,000 to 100,000 per cm, and no gap is given where it ends well below the cells' lowest transitions. The index is at 633 nm, from ε∞ in a finite field, with that spectrum's dispersion.", "check_against_measurements": {"summary": "Against measurements on dense films and bulk glasses of oxides and oxynitrides, this method's mean error, and its root-mean-square error in a change, were: density 1% low and 5% (45 cases); Young's modulus 18% low and 21% (29 cases); index 1% high and 3% (34 cases); dielectric constant κ 3% low and 37% (76 cases); Tauc gap 13% low and 23% (31 cases, and 1 with no value). Over amorphous materials of all sorts, they were 1% high and 2% for 50 bond lengths, and 1% high and 13% for 53 coordination numbers. No formation energy or thermal conductivity was compared.", "properties": {"density": {"bar": "met", "least_change_taken_as_resolved": "12%"}, "Young's modulus": {"bar": "missed, with an error in a change of 21% (23% among films), against a bar of 11% and 64% for predicting no change", "least_change_taken_as_resolved": "26%"}, "refractive index": {"bar": "missed, with an error in a change of 4.1% among films, against a bar of 3.5% and 19% for predicting no change", "least_change_taken_as_resolved": "7%"}, "dielectric constant κ": {"bar": "missed, with an error in a change of 37% (45% among films), against a bar of 15% and 90% for predicting no change", "least_change_taken_as_resolved": "57%"}, "Tauc gap": {"bar": "missed, with an error in a change of 23%, against a bar of 9% and 39% for predicting no change", "least_change_taken_as_resolved": "26%"}, "mean bond length": {"bar": "missed, with an error in a change of 2.7% among films, against a bar of 2% and 22% for predicting no change", "least_change_taken_as_resolved": "4%"}, "mean coordination number": {"bar": "missed, with an error in a change of 13% (15% among films), against a bar of 10% and 69% for predicting no change", "least_change_taken_as_resolved": "17%"}}}, "atoms_in_the_cell": {"Al": 22, "B": 8, "Ge": 6, "O": 61, "Ti": 2}, "density_g_per_cm3": 3.196, "youngs_modulus_gpa": 106.419, "mean_coordination": 4.421, "mean_bond_length_angstrom": 1.757, "formation_energy_ev_per_atom": -2.804, "static_dielectric_constant": 7.805, "refractive_index": 1.686, "tauc_gap_ev": 4.883, "bulk_modulus_gpa": 71.76, "shear_modulus_gpa": 42.471, "electronic_dielectric_constant": 2.79, "hse06_gap_between_levels_at_gamma_ev": 4.419, "failures": [], "structure_from_the_learned_potential": {"cubic_cell_side_angstrom": 10.441, "positions_angstrom": {"Al": [[2.696, 9.384, 9.192], [0.598, 8.408, 4.924], [5.345, 2.468, 6.577], [3.616, 3.675, 9.113], [7.326, 1.642, 0.577], [6.864, 2.849, 3.659], [9.785, 3.168, 4.433], [10.4, 2.767, 8.737], [5.535, 8.265, 9.022], [10.423, 0.025, 0.294], [0.587, 0.45, 7.585], [3.153, 6.282, 8.324], [8.286, 4.437, 7.252], [7.984, 6.251, 10.165], [0.45, 7.695, 0.018], [5.825, 9.918, 6.206], [1.898, 3.546, 6.544], [6.008, 5.272, 8.136], [4.201, 0.275, 1.027], [7.775, 8.744, 4.326], [6.877, 6.117, 2.646], [8.498, 4.14, 2.076]], "B": [[6.037, 0.187, 3.229], [8.564, 9.463, 1.344], [10.006, 0.207, 5.047], [7.107, 7.276, 6.722], [2.643, 2.698, 1.368], [4.219, 3.47, 4.742], [3.448, 7.67, 6.02], [1.438, 7.142, 2.615]], "Ge": [[1.98, 10.118, 2.508], [0.3, 5.432, 8.952], [1.987, 4.455, 3.449], [9.023, 5.854, 4.794], [5.995, 8.467, 1.386], [8.095, 1.175, 7.733]], "O": [[3.58, 6.485, 6.612], [1.123, 3.752, 4.894], [7.825, 6.955, 3.929], [9.722, 4.886, 3.353], [8.575, 2.713, 3.245], [8.726, 4.181, 5.49], [1.194, 8.419, 3.205], [8.524, 0.319, 0.932], [0.581, 0.445, 1.88], [4.434, 0.728, 6.147], [1.03, 2.225, 7.333], [3.567, 0.39, 9.694], [6.437, 1.391, 2.818], [3.11, 1.49, 1.815], [8.81, 2.77, 7.885], [5.507, 7.098, 2.289], [5.336, 9.387, 0.061], [7.237, 1.105, 9.255], [6.733, 7.517, 10.232], [5.532, 1.445, 0.427], [7.91, 6.219, 6.44], [1.663, 3.392, 2.128], [3.001, 9.378, 1.339], [9.598, 8.783, 0.822], [3.722, 4.153, 3.709], [9.63, 6.684, 9.667], [6.37, 3.978, 7.018], [1.072, 9.225, 9.854], [7.166, 8.482, 6.074], [9.36, 9.539, 4.45], [10.227, 6.956, 5.313], [1.566, 6.638, 9.111], [5.714, 9.739, 8.03], [9.29, 10.43, 7.41], [3.065, 3.246, 0.211], [2.404, 4.44, 8.007], [3.749, 7.939, 8.933], [4.513, 5.237, 9.033], [2.657, 0.11, 4.07], [0.276, 4.0, 9.916], [10.135, 4.836, 7.456], [4.667, 2.448, 8.302], [4.391, 8.7, 5.874], [9.805, 1.503, 5.054], [0.699, 10.114, 5.718], [6.137, 7.058, 7.705], [2.237, 8.198, 5.642], [7.592, 5.132, 8.886], [0.12, 1.122, 9.361], [1.925, 6.19, 3.489], [6.469, 10.005, 4.398], [1.181, 6.886, 1.351], [5.481, 2.896, 4.782], [5.21, 9.91, 2.412], [8.061, 3.156, 0.715], [3.592, 3.259, 5.951], [8.09, 5.81, 1.387], [2.192, 10.092, 7.616], [7.613, 8.91, 2.196], [6.805, 4.459, 3.031], [6.769, 1.196, 6.581]], "Ti": [[5.258, 0.857, 9.102], [2.956, 10.101, 5.797]]}}, "structure_relaxed_by_dft": {"cubic_cell_side_angstrom": 10.436, "positions_angstrom": {"Al": [[2.698, 9.379, 9.201], [0.605, 8.41, 4.921], [5.336, 2.476, 6.569], [3.617, 3.675, 9.119], [7.322, 1.64, 0.577], [6.866, 2.843, 3.648], [9.778, 3.162, 4.437], [10.395, 2.766, 8.734], [5.54, 8.265, 9.017], [10.404, 0.026, 0.293], [0.588, 0.444, 7.589], [3.156, 6.282, 8.326], [8.281, 4.432, 7.249], [7.987, 6.249, 10.157], [0.451, 7.69, 0.016], [5.817, 9.912, 6.198], [1.9, 3.54, 6.544], [6.004, 5.272, 8.131], [4.199, 0.276, 1.021], [7.774, 8.74, 4.319], [6.875, 6.108, 2.646], [8.513, 4.132, 2.067]], "B": [[6.027, 0.183, 3.227], [8.557, 9.451, 1.354], [9.99, 0.213, 5.057], [7.11, 7.277, 6.722], [2.638, 2.697, 1.376], [4.214, 3.471, 4.727], [3.452, 7.673, 6.018], [1.444, 7.146, 2.613]], "Ge": [[1.977, 10.121, 2.501], [0.313, 5.429, 8.943], [1.969, 4.461, 3.447], [9.022, 5.851, 4.8], [5.985, 8.458, 1.385], [8.092, 1.17, 7.726]], "O": [[3.585, 6.488, 6.616], [1.118, 3.75, 4.902], [7.815, 6.951, 3.928], [9.732, 4.881, 3.351], [8.579, 2.703, 3.238], [8.719, 4.174, 5.489], [1.196, 8.428, 3.2], [8.509, 0.311, 0.925], [0.57, 0.451, 1.877], [4.425, 0.731, 6.149], [1.035, 2.217, 7.333], [3.568, 0.401, 9.686], [6.438, 1.384, 2.813], [3.108, 1.484, 1.822], [8.806, 2.768, 7.882], [5.499, 7.077, 2.277], [5.331, 9.384, 0.057], [7.233, 1.101, 9.252], [6.74, 7.52, 10.225], [5.53, 1.438, 0.425], [7.915, 6.217, 6.442], [1.642, 3.383, 2.133], [3.001, 9.368, 1.329], [9.592, 8.771, 0.824], [3.709, 4.147, 3.691], [9.629, 6.681, 9.662], [6.365, 3.981, 7.011], [1.07, 9.226, 9.855], [7.169, 8.485, 6.072], [9.36, 9.534, 4.451], [10.23, 6.958, 5.312], [1.574, 6.647, 9.105], [5.716, 9.733, 8.022], [9.285, 10.411, 7.393], [3.071, 3.253, 0.224], [2.402, 4.438, 8.01], [3.755, 7.943, 8.928], [4.513, 5.238, 9.034], [2.655, 0.115, 4.073], [0.273, 3.997, 9.918], [10.13, 4.83, 7.448], [4.664, 2.453, 8.3], [4.392, 8.708, 5.857], [9.78, 1.508, 5.077], [0.703, 10.116, 5.717], [6.137, 7.059, 7.706], [2.239, 8.198, 5.635], [7.589, 5.134, 8.878], [0.104, 1.115, 9.351], [1.941, 6.2, 3.495], [6.462, 9.996, 4.397], [1.178, 6.88, 1.349], [5.481, 2.896, 4.771], [5.202, 9.897, 2.407], [8.068, 3.151, 0.707], [3.591, 3.267, 5.946], [8.087, 5.802, 1.384], [2.187, 10.075, 7.623], [7.607, 8.904, 2.216], [6.814, 4.451, 3.028], [6.756, 1.199, 6.579]], "Ti": [[5.265, 0.858, 9.088], [2.94, 10.107, 5.8]]}}, "run_times": ["melt and quench on the learned potential PET-MAD-S 1.6 (with VASP's single points, to correct its pressure), 6 runs (99 atoms): 4,800 to 5,317 s each on 4 vCPUs (AMD EPYC, Intel Xeon).", "r²SCAN+rVV10 relaxation in VASP, 6 runs (99 atoms): 466 to 760 s each on 16 vCPUs (AMD EPYC, Intel Xeon).", "r²SCAN response to a field in VASP, 4 runs (99 atoms): 667 to 1,610 s each on 16 vCPUs (AMD EPYC, Intel Xeon).", "r²SCAN+rVV10 force constants in VASP, 4 runs (99 atoms): 957 to 1,251 s each on 16 vCPUs (AMD EPYC).", "r²SCAN+rVV10 elastic constants in VASP, 6 runs (99 atoms): 1,141 to 2,626 s each on 16 vCPUs (AMD EPYC).", "HSE06 levels in VASP, 4 runs (99 atoms): 121 to 271 s each on 16 vCPUs (AMD EPYC, Intel Xeon).", "r²SCAN optical spectrum in VASP, 4 runs (99 atoms): 378 to 623 s each on 16 vCPUs (AMD EPYC, Intel Xeon)."]}